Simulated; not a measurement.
{"formula": "C7H8ClN3O4S2", "space_group": "P2_1", "property": "Bader charges", "method": {"name": "r²SCAN+rVV10, with Bader's analysis of the density", "program": "our DFT code", "known_error": "In our tests on over 100 crystals, our DFT code's and VASP's mean charges of an element differed by 0.01 e in the median, and by about 0.3 e at most, in perchlorates, where our DFT code's match a calculation with all the electrons."}, "notes": ["Sites are numbered by element in the order of the structure's list, and are given only where an element's atoms differ by 0.05 e or more.", "A Bader charge is not an oxidation state: in a salt it's usually smaller, and in an alloy it also counts how the atoms share the space.", "Our own script averages the atoms' charges, and gives any maximum of the density on a bond between two like atoms of a non-metal or metalloid to those atoms.", "The remaining notes are on the crystal's structure and ground state.", "In a crystal of molecules, the gap in r²SCAN+rVV10 was typically 35 to 45% narrower than by G₀W₀ in our tests."], "values": {"mean_charges_e": {"C": 0.16, "H": 0.3, "O": -1.39, "N": -1.38, "S": 3.21, "Cl": -0.2}, "charges_of_unlike_sites_e": {"C1": 0.71, "C2": 0.06, "C3": 0.57, "C4": 0.07, "C5": -0.2, "C6": -0.16, "C7": 0.02, "H1": 0.08, "H2": 0.1, "H3": 0.12, "H4": 0.5, "H5": 0.49, "H6": 0.48, "H7": 0.51, "H8": 0.13, "N1": -1.29, "N2": -1.38, "N3": -1.47, "S1": 3.17, "S2": 3.25}, "mean_basin_volumes_Å3": {"C": 10.2, "H": 4.4, "O": 18.1, "N": 14.7, "S": 5.6, "Cl": 30.5}}, "structure": {"cell": {"a": 7.219, "b": 8.475, "c": 9.9, "beta": 111.1}, "sites": [["C", "2a", 0.0091, 0, 0.0811], ["C", "2a", 0.0001, 0.5268, 0.5432], ["C", "2a", 0.068, 0.9951, 0.3426], ["C", "2a", 0.1164, 0.9932, 0.5976], ["C", "2a", 0.2635, 0.9343, 0.3809], ["C", "2a", 0.3101, 0.9323, 0.6345], ["C", "2a", 0.382, 0.9061, 0.5237], ["H", "2a", 0.0286, 0.381, 0.9626], ["H", "2a", 0.0707, 0.5839, 0.0031], ["H", "2a", 0.1482, 0.5733, 0.568], ["H", "2a", 0.1819, 0.5787, 0.8128], ["H", "2a", 0.2666, 0.1368, 0.1496], ["H", "2a", 0.385, 0.0371, 0.9624], ["H", "2a", 0.4437, 0.6206, 0.1023], ["H", "2a", 0.4679, 0.3628, 0.45], ["O", "2a", 0.2952, 0.7422, 0.1853], ["O", "2a", 0.3491, 0.3381, 0.1974], ["O", "2a", 0.3586, 0.7581, 0.8624], ["O", "2a", 0.4406, 0.4419, 0.7128], ["N", "2a", 0.0492, 0.5257, 0.7949], ["N", "2a", 0.2221, 0.0231, 0.1169], ["N", "2a", 0.4952, 0.0214, 0.9225], ["S", "2a", 0.3539, 0.8988, 0.2426], ["S", "2a", 0.4604, 0.8772, 0.8114], ["Cl", "2a", 0.014, 0.0283, 0.7279]], "relaxed_in": "r²SCAN+rVV10", "starting_structure": "a measured one from the Crystallography Open Database"}, "ground_state": {"method": "r²SCAN+rVV10", "program": "our DFT code", "energy_above_hull_meV_per_atom": 282, "magnetic_order": "none"}, "notes_on_the_results": {"notes": ["The basins leave out 6% of the cell, where the density is under 0.001 electrons per bohr³."]}, "run_times": {"this_property": ["Our DFT code, r²SCAN+rVV10 single point with Bader charges (50 atoms, 72 k-points): 36 s on 16 vCPUs (AMD EPYC)."]}}